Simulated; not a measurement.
{"formula": "Cs2NpV3F12", "space_group": "C2/m", "property": "relaxed structure and formation energy", "method": {"name": "r²SCAN+U (U = 1 eV on Np and 1 eV on V)", "program": "dft", "known_error": "On 18 oxides and halides of Np and Pu in our tests, each left out of the fit of its elements' energies, it missed measured formation enthalpies by 0.04 eV per atom on average, but, partly against estimated enthalpies, it put some halides 0.05 to 0.27 too low."}, "notes": ["A learned potential took the relaxation's first steps, and DFT finished it. No distortion of lower symmetry was looked for, except any that an order of spins or orbitals brings, so the crystal may be unstable against one.", "The values with spin–orbit coupling rest on a further run, with no atom moved and the spins started along c. All the others leave it out.", "The hull is built from a list of measured and predicted phases of these elements, in the same method. Most of those were relaxed by a learned potential and then loosely by DFT, which in a few left the potential's cell as it was.", "The energies of the metals with a U, and of O₂, F₂ and Cl₂, each have a shift that is fitted to measured formation enthalpies.", "In our tests on fluorides of Cr and Co, the method favoured the metal's higher valence by about 0.2 eV per metal atom, which bears on the energy above the hull.", "In our tests on halides, partly against estimated enthalpies, the method favoured trivalent Np too much, by up to 0.25 eV per atom, which bears on the energy above the hull.", "The states at the Fermi level are averaged over about 0.1 eV.", "A label such as V1 counts that element's sites, in the structure's order.", "The formation energy is relative to bcc Cs, Np's fitted energy, V's fitted energy and F₂'s fitted energy.", "Our list of phases has no other structure of this formula, so none was compared.", "The moments on neptunium are the spins alone, without the orbital moment, which opposes the spin and is usually as large or larger. The real moments on neptunium, and their order, may be quite different, or they may vanish.", "Neptunium has no stable isotope, so this crystal is radioactive.", "The formation energy isn't corrected for spin–orbit coupling.", "r²SCAN+U can choose the wrong magnetic order, or give one to a crystal that really has none.", "With a U, an order of the d orbitals can distort a crystal far more than it really does."], "caution": "Some of these results are doubtful; see the notes after them.", "values": {"formation_energy_eV_per_atom": -3.33, "energy_above_hull_meV_per_atom": 47, "band_gap_eV": 0.0, "states_at_fermi_level_per_eV_per_atom": 0.41, "unenhanced_sommerfeld_coefficient_mJ_per_K2_per_mol_of_atoms": 0.96, "density_g_per_cm3": 4.85, "volume_Å3_per_atom": 16.79, "magnetic_order": "ferromagnetic", "kind_of_order_is_decided_in_this_method": false, "net_moment_μB_per_formula_unit": 12.0, "band_gap_with_spin_orbit_eV": 0.0, "states_at_fermi_level_with_spin_orbit_per_eV_per_atom": 0.41, "dimensions_of_bonding": 3, "is_polar": false, "nearest_neighbours_Å": {"V–F": 2.0, "Np–F": 2.32, "Cs–F": 3.08}, "neighbours": {"Cs": "12 F at 3.08 to 3.71 Å [1 more F at 3.94 Å]", "Np": "8 F (2 at 2.32, 4 at 2.42 and 2 at 2.65 Å) [NpF₈ hexagonal bipyramid]", "V1 and V2": "6 F at 2.00 to 2.07 Å [VF₆ octahedron, angles 77 to 103°]", "F1": "1 V at 2.07 Å, 1 Np at 2.32 Å and 3 Cs (1 at 3.15 and 2 at 3.71 Å)", "F2": "2 V at 2.04 Å (131° apart), 1 Np at 2.65 Å and 1 Cs at 3.48 Å", "F3": "1 V at 2.00 Å, 1 Np at 2.42 Å and 2 Cs at 3.08 and 3.10 Å", "F4": "2 V at 2.00 and 2.02 Å (141° apart) and 2 Cs at 3.34 and 3.47 Å"}, "shortest_distances_of_other_pairs_Å": {"V–V": 3.71, "Np–V": 3.71}, "lowest_mixture_of_other_formulas": [{"formula": "CsV2F6", "space_group": "Fd-3m", "share_of_atoms": 0.5, "formation_energy_eV_per_atom": -3.189, "structure_is_from": "our own calculations"}, {"formula": "CsVF3", "space_group": "P6_3/mmc", "share_of_atoms": 0.278, "formation_energy_eV_per_atom": -3.048, "structure_is_by_analogy": true}, {"formula": "NpF3", "space_group": "P6_3cm", "share_of_atoms": 0.222, "formation_energy_eV_per_atom": -4.209, "structure_is_by_analogy": true}], "energy_above_that_mixture_meV_per_atom": 47}, "structure": {"cell": {"a": 12.858, "b": 7.419, "c": 7.762, "beta": 125.28}, "sites": [["Cs", "4i", 0.3968, 0, 0.6384], ["Np", "2a", 0, 0, 0], ["V", "2c", 0, 0, 0.5], ["V", "4e", 0.25, 0.25, 0], ["F", "4i", 0.0969, 0, 0.3607], ["F", "4i", 0.2334, 0, 0.0917], ["F", "8j", 0.1059, 0.28, 0.0275], ["F", "8j", 0.1198, 0.1965, 0.6937]], "relaxed_in": "r²SCAN+U (U = 1 eV on Np and 1 eV on V)", "before_relaxation": {"source": "a calculated one from the Alexandria database", "space_group": "R-3m", "cell": {"a": 7.777, "c": 19.448}, "sites": [["Cs", "6c", 0, 0, 0.3935], ["Np", "3a", 0, 0, 0], ["V", "9d", 0.5, 0, 0.5], ["F", "18h", 0.1298, 0.8702, 0.1797], ["F", "18h", 0.1435, 0.8565, 0.9409]]}}, "notes_on_the_results": {"notes": ["The crystal's relaxation moved far from the starting structure.", "The crystal's relaxation began in space group R-3m with 18 atoms in the primitive cell, and didn't keep that symmetry.", "Through its 8 F, Np shares edges with 4 V, and corners with 2 V. Through its 6 F, V1 shares corners with 2 Np and 4 V (V–F–V 141°). Through its 6 F, V2 shares edges with 2 Np, and corners with 4 V (V–F–V 131 to 141°). That count leaves out Cs.", "The magnetic order is undecided, since the lowest states are too close to rank with confidence.", "Occupations of the f and d shells' natural orbitals, out of 1 for each spin, with U = 1 eV on Np and 1 eV on V: Np, majority 1.00 × 4, 0.04, 0.03, 0.02 and minority 0.04, 0.03, 0.02, 0.01 × 3, 0.00; V2, majority 0.99 × 2, 0.68, 0.16, 0.13 and minority 0.13, 0.12, 0.05, 0.04 × 2; V1, majority 0.99, 0.97, 0.78, 0.14, 0.13 and minority 0.12, 0.11, 0.04 × 3. These 5f orbitals are found without spin–orbit coupling, which would mix them, so the real states are combinations of them.", "The electrons with a U may settle in several states, and this is the lowest that a search found in this cell. The orbitals with a U have less symmetry than the starting structure, and the atoms were free to follow.", "Its Fermi level lies about 0.1 eV below a gap of about 1.9 eV, with 1 hole between them for every 18 atoms.", "The crystal comes out as a metal with its U, which suits insulators: a U favours moments, and an order of charges or orbitals that would open a gap can be missed."]}, "run_times": {"relaxation_and_ground_state": ["The learned potential PET-OMat, first guess at the structure, which DFT may not use (18 atoms): 12 s on 4 vCPUs (AMD EPYC).", "r²SCAN+U single point, 6 runs (18 atoms, spin-polarised): from 14 s (16 k-points, light settings) to 2.4 min (3×3×3 k-mesh) on 4 vCPUs, summing to 6.1 min.", "r²SCAN+U single point, 20 runs (spin-polarised): from 15 s (18 atoms, 72 k-points, light settings) to 7.2 min (18 atoms, 320 k-points) on 16 vCPUs, summing to 27 min.", "r²SCAN+U search for the lowest filling of the orbitals, 3 runs (18 atoms, 2×2×2 k-mesh, spin-polarised, light settings): 16 s to 14 min each on 4 vCPUs, summing to 17 min.", "r²SCAN+U relaxation, 3 runs (18 atoms, spin-polarised): from 88 s (4×4×4 k-mesh, 2 steps) to 12 min (5×5×5 k-mesh, 12 steps) on 16 vCPUs (Intel Xeon), summing to 21 min.", "r²SCAN+U single point with band energies, 2 runs (18 atoms, 320 k-points, spin-polarised): 2.7 min (bands at 10 k-points) and 3.9 min (bands at 226 k-points) on 16 vCPUs (Intel Xeon).", "r²SCAN+U single point with density of states (18 atoms, 4×4×4 k-mesh, 8×8×8 k-mesh for the density of states, spin-polarised): 40 s on 16 vCPUs (AMD EPYC).", "r²SCAN+U+SOC single point with density of states (18 atoms, 4×4×4 k-mesh, 8×8×8 k-mesh for the density of states): 6.6 min on 16 vCPUs (AMD EPYC).", "Together these used 18 vCPU-hours."]}}